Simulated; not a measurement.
{"formula": "Sr3MgAu3", "space_group": "C2/m", "property": "plasma frequency and Fermi velocity", "method": {"name": "r²SCAN", "program": "The DFT code and BoltzTraP2 26.3.1", "known_error": "In our tests on 28 metals, its plasma frequencies missed the measured ones by 13% in the median and were mostly too high, most of all in the magnets Fe and FeSn, at 1.7 and 2.6 times the measured."}, "notes": ["BoltzTraP2 interpolated the bands from 2998 irreducible k-points. The sums over the Fermi surface are at 300 K, without spin–orbit coupling. The plasma frequency is Drude's, unscreened. All electrons are taken to have one mean free path λ, which isn't calculated. Correlations that make electrons heavier are left out."], "structure": {"cell": {"a": 12.218, "b": 4.47, "c": 15.608, "beta": 110.64}, "sites": [["Sr", "4i", 0.014, 0, 0.3785], ["Sr", "4i", 0.1027, 0, 0.922], ["Sr", "4i", 0.2376, 0, 0.2287], ["Mg", "4i", 0.2625, 0, 0.5853], ["Au", "4i", 0.3724, 0, 0.4554], ["Au", "4i", 0.3878, 0, 0.9237], ["Au", "4i", 0.4579, 0, 0.7607]], "relaxed_in": "r²SCAN", "starting_structure": "a calculated one from the Alexandria database"}, "values": {"plasma_frequency_eV": 2.75, "rms_fermi_velocity_1e5_m_per_s": 4.1, "resistivity_times_mean_free_path_1e-16_ohm_m2": 29.6, "lowest_plasma_frequency_eV": 2.42, "highest_plasma_frequency_eV": 3.21, "resistivity_times_mean_free_path_along_best_axis_1e-16_ohm_m2": 22.1, "resistivity_times_mean_free_path_along_worst_axis_1e-16_ohm_m2": 37.1}, "ground_state": {"method": "r²SCAN", "program": "dft", "energy_above_hull_meV_per_atom": 23, "magnetic_order": "none"}, "notes_on_the_results": {"notes": ["The plasma frequency is 3.21 eV along b, 2.54 at 19° from [101] and 2.42 at 5° from [10−1], with a root mean square of 2.75. On their own k-mesh, these sums have 0.49 states per eV and atom at the Fermi level.", "The resistivity times λ is 22.1 × 10⁻¹⁶ Ω m² along b, 34.2 normal to the bc plane and 37.1 along c, with a harmonic mean of 29.6."]}, "run_times": {"this_property": ["r²SCAN single point with band energies, 12 runs (14 atoms, 120 k-points): from 18 s (bands at 64 k-points) to 68 s (bands at 999 k-points) on 16 vCPUs (AMD EPYC), summing to 8.6 min.", "BoltzTraP2, band interpolation and Boltzmann transport, 5 runs (14 atoms, 8 bands): from 3 s (64 irreducible k-points) to 40 s (2,998 irreducible k-points) on 4 vCPUs (Intel Xeon), summing to 55 s.", "Together these used 2.4 vCPU-hours."]}}